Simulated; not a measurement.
{"formula": "Cu2MnSiS4", "space_group": "I-42m", "property": "magnetic ground state among collinear orders", "method": {"name": "r²SCAN", "program": "dft", "known_error": "On insulators without a U in our tests, it told rightly whether a magnet has a net moment or is an antiferromagnet in 124 of 135, missed measured ordered moments by 0.4 μB on average, and gave an order to 9 of 22 that really have none. Its competing phases and elements may have used any of our builds. Put on one zero, their energies agreed within 0.13 meV per atom in nine of ten, but about one magnetic run in fifty ended in another state."}, "notes": ["The moments are spins alone, and a site's is that within a sphere whose radius is about 0.4 of its atom's shortest bond."], "caution": "Some of these results are doubtful; see the notes after them.", "values": {"magnetic_order": "antiferromagnetic", "kind_of_order_is_decided_in_this_method": true, "net_moment_μB_per_formula_unit": 0.0, "site_moments_μB": {"Mn": [4.18, -4.18]}, "list_of_orders": [{"order": "the ground state's order (spins opposed in half of the Mn–Mn pairs at 5.35 Å and half at 6.37 Å)", "energy_meV_per_magnetic_atom": -6.7}, {"order": "spins opposed in all of the Mn–Mn pairs at 5.35 Å and half at 6.37 Å", "energy_meV_per_magnetic_atom": -2.4}, {"order": "spins opposed in none of the Mn–Mn pairs at 5.35 Å and all at 6.37 Å", "energy_meV_per_magnetic_atom": -0.2}, {"order": "parallel spins", "energy_meV_per_magnetic_atom": 0}]}, "structure": {"cell": {"a": 5.349, "c": 10.263}, "sites": [["Cu", "4d", 0, 0.5, 0.25], ["Mn", "2a", 0, 0, 0], ["Si", "2b", 0, 0, 0.5], ["S", "8i", 0.2277, 0.2277, 0.3753]], "relaxed_in": "r²SCAN", "starting_structure": "a calculated one from the Alexandria database"}, "ground_state": {"method": "r²SCAN", "program": "dft", "energy_above_hull_meV_per_atom": 0}, "notes_on_the_results": {"notes": ["By their coarse meshes of k-points, the list's energies can be several meV off.", "Spins are opposed in half of the Mn–Mn pairs at 5.35 Å and in half at 6.37 Å. The spins form alternating (101) layers, 4.7 Å apart.", "This is the lowest state found from four collinear starts. The list's distances and energies, per Mn, are from rougher runs with fewer k-points, on the structure relaxed from parallel spins. With the full k-points, and relaxed only where that promised a gain, this state lies 6.4 meV per Mn below parallel spins. Relaxing this order promised next to no gain, so its structure is the one to which the parallel start relaxed.", "Without a U, the gap in r²SCAN of a compound with moments on an open d shell can be several times too narrow."]}}